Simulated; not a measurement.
{"formula": "TaGe2", "space_group": "I4/mmm", "property": "electric field gradients and quadrupole couplings", "method": {"name": "r²SCAN", "program": "dft", "known_error": "In our tests on 74 crystals, 83 quadrupole couplings of various elements lay typically 10% from the measured ones, and within 25% four times in five, though small ones can be far off."}, "notes": ["The gradients are for atoms at rest. Vzz is the tensor's principal value of largest size. A coupling is the size of eQVzz/h, for the isotope's tabulated quadrupole moment Q (Stone, IAEA, INDC(NDS)-0833, 2021).", "Spin–orbit coupling is left out, which can move the gradients at and beside Ta. In our tests it moved some heavy elements' by next to nothing, and Bi's in Bi₂Se₃ by over half."], "caution": "Some of these results are doubtful; see the notes after them.", "structure": {"cell": {"a": 3.378, "c": 8.457}, "sites": [["Ta", "2a", 0, 0, 0], ["Ge", "4e", 0, 0, 0.3362]], "relaxed_in": "r²SCAN", "starting_structure": "a calculated one from the Alexandria database"}, "values": {"sites": {"Ta": {"Vzz_1e21_V_per_m2": 3.94, "asymmetry": 0.0, "isotope": "181Ta", "quadrupole_coupling_size_MHz": 302, "highest_NQR_line_MHz": 64.7}, "Ge": {"Vzz_1e21_V_per_m2": 0.73, "asymmetry": 0.0, "Vzz_axis": "along c (along its bonds to Ge and Ta)", "isotope": "73Ge", "quadrupole_coupling_size_MHz": 3.46, "highest_NQR_line_MHz": 0.577}}}, "ground_state": {"method": "r²SCAN", "program": "dft", "energy_above_hull_meV_per_atom": 77, "magnetic_order": "none"}, "notes_on_the_results": {"notes": ["By Löwdin's projections, Ge's p orbital along the axis of Vzz holds 0.91 electrons, and the two across it 0.92 each on average. These counts move charge from anions to cations, so they compare only between sites with like neighbours, and to about 0.03 electron. In our tests an imbalance of under 0.2 electron followed the gradient poorly.", "At Ta, a coarser mesh of k-points may change the gradient by up to a quarter, or by 0.04 × 10²¹ V/m² where it is small.", "The remaining notes are on the crystal's structure and ground state.", "Another structure of this formula, a measured one (COD 1528656) in space group P6_222, lies 51 meV per atom below the crystal."]}, "run_times": {"this_property": ["r²SCAN single point with electric field gradients (3 atoms, 21,952 k-points): 11 s on 16 vCPUs (AMD EPYC).", "r²SCAN single point with electric field gradients (3 atoms, 9,000 k-points): 16 s on 4 vCPUs (AMD EPYC).", "r²SCAN single point (3 atoms, 4,608 k-points): 14 s on 4 vCPUs (AMD EPYC).", "Together these used 4.9 vCPU-minutes."]}}